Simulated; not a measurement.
{"formula": "Mo2AsP3", "space_group": "Cm", "property": "electric field gradients and quadrupole couplings", "method": {"name": "r²SCAN", "program": "dft", "known_error": "In our tests on 74 crystals, 83 quadrupole couplings of various elements lay typically 10% from the measured ones, and within 25% four times in five, though small ones can be far off."}, "notes": ["The gradients are for atoms at rest. Vzz is the tensor's principal value of largest size. A coupling is the size of eQVzz/h, for the isotope's tabulated quadrupole moment Q (Stone, IAEA, INDC(NDS)-0833, 2021). A site's number counts its element's sites in the structure's order."], "caution": "Some of these results are doubtful; see the notes after them.", "values": {"sites": {"Mo1": {"Vzz_1e21_V_per_m2": 6.84, "asymmetry": 0.5, "isotope": "95Mo", "quadrupole_coupling_size_MHz": 3.64, "highest_NQR_line_MHz": 1.05}, "Mo2": {"Vzz_1e21_V_per_m2": 6.78, "asymmetry": 0.74, "isotope": "95Mo", "quadrupole_coupling_size_MHz": 3.6, "highest_NQR_line_MHz": 0.996}, "As": {"Vzz_1e21_V_per_m2": -11.9, "asymmetry": 0.49, "Vzz_axis": "at 84° to its shortest bond (to P)", "isotope": "75As", "quadrupole_coupling_size_MHz": 89.5, "highest_NQR_line_MHz": 46.5}, "P1": {"Vzz_1e21_V_per_m2": 2.22, "asymmetry": 0.38}, "P2": {"Vzz_1e21_V_per_m2": 1.91, "asymmetry": 0.68}, "P3": {"Vzz_1e21_V_per_m2": 4.41, "asymmetry": 0.98}}}, "structure": {"cell": {"a": 11.361, "b": 3.182, "c": 5.079, "beta": 90.8}, "sites": [["Mo", "2a", 0, 0, 0], ["Mo", "2a", 0.1818, 0, 0.5093], ["As", "2a", 0.388, 0, 0.3082], ["P", "2a", 0.5253, 0, 0.6345], ["P", "2a", 0.6588, 0, 0.1267], ["P", "2a", 0.789, 0, 0.8123]], "relaxed_in": "r²SCAN", "starting_structure": "a calculated one from the Materials Project"}, "ground_state": {"method": "r²SCAN", "program": "dft", "energy_above_hull_meV_per_atom": 31, "magnetic_order": "none"}, "notes_on_the_results": {"notes": ["By Löwdin's projections, As's p orbital along the axis of Vzz holds 1.24 electrons, and the two across it 1.07 each on average. These counts move charge from anions to cations, so they compare only between sites with like neighbours, and to about 0.03 electron. In our tests an imbalance of under 0.2 electron followed the gradient poorly.", "At Mo1, Mo2, P1, P2 and P3, a coarser mesh of k-points may change the gradient by up to a quarter, or by 0.04 × 10²¹ V/m² where it is small.", "Where the asymmetry is near 1, Vzz's sign and axis say little."]}, "run_times": {"this_property": ["r²SCAN single point with electric field gradients, 2 runs (6 atoms): 18 s (2,058 k-points) and 36 s (4,374 k-points) on 16 vCPUs (AMD EPYC).", "r²SCAN single point (6 atoms, 1,080 k-points): 52 s on 4 vCPUs (AMD EPYC).", "Together these used 18 vCPU-minutes."]}}